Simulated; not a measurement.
{"formula": "UO(AsO4)", "space_group": "C2/c", "property": "magnetic ordering temperature, exchange couplings and magnons", "method": {"name": "r²SCAN+U (U = 1 eV on uranium) fit to collinear orders' energies, with a classical Monte Carlo", "program": "The DFT code and UppASD 6.0.2", "known_error": "Our tests had too few crystals with such spins to give its error."}, "notes": ["These values belong to the calculated collinear order, which may well not be the real one, and another order would have others.", "The couplings are from the energies of collinear orders, with the relaxed crystal held. 20 runs were made, in cells of up to 28 atoms. The k-meshes have 24 to 45 points.", "The Curie–Weiss temperature is much rougher than an ordering temperature, and can have the wrong sign where couplings compete.", "With the same couplings, quantum spins S would have mean-field and Curie–Weiss temperatures (S + 1)/S times as large as these classical ones.", "With a U the couplings and magnons may still be too strong. Classical spins order too low, which can hide that in the temperature.", "The remaining notes are on the crystal's structure and ground state.", "The ground state's moments on uranium are the spins alone, without the orbital moments that spin–orbit coupling brings. The real moments on uranium, and their order, may be quite different, or they may vanish.", "In our tests on UO₂, CeO₂ and CeF₃, the gap in r²SCAN+U was about 1 to 3 eV too narrow (against the measured gaps in Chen and Kaltsoyannis, J. Phys. Chem. C 126, 11426, 2022; Lukens et al., Chemical Science, 2023; and Itoh et al., Journal of Luminescence, 2009).", "With spin–orbit coupling a gap in r²SCAN+U is usually too narrow, so it needn't be nearer the real one than the gap without.", "r²SCAN+U can choose the wrong magnetic order, or give one to a crystal that really has none."], "caution": "Some of these results are doubtful; see the notes after them.", "structure": {"cell": {"a": 8.245, "b": 7.918, "c": 8.05, "beta": 120.02}, "sites": [["U", "4a", 0, 0, 0], ["As", "4e", 0, 0.3873, 0.25], ["O", "4e", 0, 0.9402, 0.25], ["O", "8f", -0.0119, 0.2644, 0.0724], ["O", "8f", 0.1923, 0.5082, 0.3393]], "relaxed_in": "r²SCAN+U (U = 1 eV on uranium)", "starting_structure": "a calculated one from the Alexandria database"}, "values": {"neel_temperature_K": null}, "ground_state": {"method": "r²SCAN+U", "program": "dft", "energy_above_hull_meV_per_atom": 0, "magnetic_order": "antiferromagnetic"}, "notes_on_the_results": {"notes": ["Because of the f moments of U, none of the figures below is given as a value.", "They are fitted to E = −Σ J e·e over pairs of unit vectors, so a positive J favours parallel spins. There are 10 couplings, out to 8.1 Å, which take in those of longer bonds. Of the couplings, 2 are too small to tell from none, and taken as none. The fit has no separate term for one bond within that reach, at 8.09 Å, so its coupling is either missing or taken in by others. The fit misses the energies by 0.00 meV per spin, where those energies span 9.1 meV per spin. The spins are U 1.0 μB, by the orders' net moments. Spin–orbit coupling is left out, and the functional describes the f moments of U badly, so what follows may be far from the truth.", "The chief couplings in meV, each with the first atom's number of such neighbours and how their spins lie: U–U −4.37 (2 at 4.02 Å, opposed), −0.02 (4 at 5.68 Å, opposed), −0.03 (2 at 5.72 Å, parallel), 0.00 (2 at 5.72 Å, parallel), −0.16 (2 at 7.14 Å, opposed), 0.00 (2 at 7.92 Å, parallel), 0.00 (2 at 8.02 Å, parallel), +0.11 (2 at 8.05 Å, parallel).", "All of one atom's couplings add up to: U +9.30 meV. In such a sum each counts as positive where it favours this order. In the model, parallel spins lie 9.1 meV per spin above this order, with the structure held.", "In the model this order is stable against every small turn, so no spiral, canting or other order lies lower.", "In a classical Monte Carlo (UppASD) it orders at 7.3 K, against 36 K in mean field. In one direction its order has next to no stiffness, since its layers or chains are hardly coupled or since couplings cancel, and a lone layer or chain of such spins never quite orders. So the Monte Carlo's figure is only an estimate: the temperature at which the order spreads across the finite sample that was simulated, or across one of its layers. Whether and where the real crystal orders would depend on its anisotropy and on quantum fluctuations, which are left out. The Curie–Weiss temperature is −35 K for these classical spins.", "Magnons, by UppASD's linear spin-wave theory without anisotropy: their band is 19 meV wide, and long waves travel at 11 km/s in the fastest direction and 0.25 in the slowest.", "The remaining notes are on the crystal's structure and ground state.", "Learned potentials relaxed some other structures of this formula and put them higher, and DFT didn't calculate them, so one may still be lower."]}, "run_times": {"this_property": ["r²SCAN+U single point, 2 runs (14 atoms, 45 k-points, spin-polarised): 60 to 77 s each on 4 vCPUs (Intel Xeon).", "r²SCAN+U single point, 18 runs (28 atoms, spin-polarised): from 20 s (3×3×3 k-mesh) to 88 s (24 k-points) on 16 vCPUs, summing to 14 min.", "UppASD, classical Heisenberg Monte Carlo temperature scan with the model's ground state and spin waves (2 spins and 18 couplings per cell, supercells of some thousands of spins): 18 s on 16 vCPUs (AMD EPYC).", "Together these used 3.9 vCPU-hours."]}}